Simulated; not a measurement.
{"formula": "BaCaZnF6", "space_group": "Imma", "property": "electric field gradients and quadrupole couplings", "method": {"name": "r²SCAN", "program": "dft", "known_error": "In our tests on 74 crystals, 83 quadrupole couplings of various elements lay typically 10% from the measured ones, and within 25% four times in five, though small ones can be far off."}, "notes": ["The gradients are for atoms at rest. Vzz is the tensor's principal value of largest size. A coupling is the size of eQVzz/h, for the isotope's tabulated quadrupole moment Q (Stone, IAEA, INDC(NDS)-0833, 2021). A site's number counts its element's sites in the structure's order.", "The remaining notes are on the crystal's structure and ground state.", "The gap of a halide in r²SCAN is typically 25 to 35% too narrow, by our tests."], "structure": {"cell": {"a": 7.146, "b": 7.309, "c": 10.106}, "sites": [["Ba", "4e", 0, 0.25, 0.5859], ["Ca", "4a", 0, 0, 0], ["Zn", "4c", 0.25, 0.25, 0.25], ["F", "4e", 0, 0.25, 0.1511], ["F", "4e", 0, 0.25, 0.8663], ["F", "16j", 0.201, 0.0568, 0.3845]], "relaxed_in": "r²SCAN", "starting_structure": "a calculated one from the Alexandria database"}, "values": {"sites": {"Ba": {"Vzz_1e21_V_per_m2": -14.6, "asymmetry": 0.33, "isotope": "137Ba", "quadrupole_coupling_size_MHz": 83.4, "highest_NQR_line_MHz": 42.4}, "Ca": {"Vzz_1e21_V_per_m2": -1.89, "asymmetry": 0.3, "isotope": "43Ca", "quadrupole_coupling_size_MHz": 1.86, "highest_NQR_line_MHz": 0.395}, "Zn": {"Vzz_1e21_V_per_m2": 5.14, "asymmetry": 0.1, "Vzz_axis": "at 76° to its shortest bond (to F)", "isotope": "67Zn", "quadrupole_coupling_size_MHz": 15.2, "highest_NQR_line_MHz": 4.54}, "F1": {"Vzz_1e21_V_per_m2": -2.96, "asymmetry": 0.03}, "F2": {"Vzz_1e21_V_per_m2": 0.62, "asymmetry": 0.08}, "F3": {"Vzz_1e21_V_per_m2": 3.71, "asymmetry": 0.19}}}, "ground_state": {"method": "r²SCAN", "program": "dft", "energy_above_hull_meV_per_atom": 61, "magnetic_order": "none"}, "notes_on_the_results": {"notes": ["Among the atoms of Zn, Vzz lies along 2 different directions."]}, "run_times": {"this_property": ["r²SCAN single point with electric field gradients (18 atoms, 144 k-points): 18 s on 4 vCPUs (Intel Xeon)."]}}